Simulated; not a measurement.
{"material": "amorphous SiO₂/largely crystalline HfO₂ with an oxide layer of Zr", "family": "dipole layers between amorphous silica and largely crystalline hafnia", "design": {"dopant": "Zr", "codopant": null, "share": 50}, "added_cations_1e14_per_cm2": {"Zr": 7.26}, "method": "Learned potentials made this structure. NEP89 quenched the two films, and PET-MAD relaxed them, and then, with every mass set to 25 u, melted the middle of the stack at 5000 K, held it at 3200 K for 4.5 ps, cooled it to 1400 K in 9 ps and then to 100 K, and relaxed it. r²SCAN at 500 eV (PAW, Γ point, dipole correction) then relaxed it for up to 12 steps, towards 0.12 eV/Å. Atoms tagged 0 stayed where the potentials put them, and those tagged 2 moved as one body. The undoped stacks' and crystalline oxides' values were calculated beforehand in the DFT code, with the same PAW files. A threshold shift is the vacuum step of a blank, which is the same stack with a layer of HfO₂, less this stack's.", "check_against_measurements": "This method missed its check: for six elements, differences between mean shifts were 0.32 V off, where 0.25 was allowed and predicting no change gives 0.44. That supports a large change's direction, and not its size. The other quantities are unchecked. No measured shift was compared for Zr.", "limits": "There is no silicon channel, gate metal or fixed charge, and the layer was put at the interface by hand. The potentials have no explicit long-range electrostatics. PET-MAD's energies favour large dipoles more than r²SCAN's do, so it probably exaggerates differences between layers. The slab's free faces can set its gap. The melt's height is fixed by an assumed volume for each oxide, which the added thickness mostly repeats.", "note": "This is one small glass. Its step scatters from glass to glass by 0.6 to 1.2 V, depending on the layer, so only the mean of many is a prediction. A state's shares are as the DFT code divides it among the atoms, and another division would give other shares.", "zero_of_the_shifts": "The blank only adds HfO₂ to HfO₂, which should shift nothing, yet its vacuum step lies 0.26 ± 0.05 V from that of the stack with no layer, for an unknown cause. So the zero of these shifts is unsure by about that much, and those from the blank were mostly more negative than the measured ones. This layer's mean shift is negative from the blank and positive from the stack with no layer, so the calculation doesn't show which way it moves a threshold.", "threshold_shift_of_all_cells_V": {"mean": -0.075, "standard_error": 0.065, "cells": 125, "mean_from_the_stack_with_no_layer": 0.199}, "r2SCAN": {"vacuum_step_hafnia_less_silica_eV": -1.837, "slab_gap_eV": 4.221, "highest_filled_state_shares": {"O": 0.94, "Si": 0.0, "Hf": 0.02, "Zr": 0.04}, "lowest_empty_state_shares": {"O": 0.34, "Si": 0.01, "Hf": 0.09, "Zr": 0.55}, "threshold_shift_V": 0.376, "largest_force_left_eV_per_angstrom": 0.108, "dopants": {"Zr": {"effective_coordination_number": 5.23, "oxygen_bond_angstrom": 2.083, "share_of_its_oxygens_on_Si": 0.27, "share_of_its_oxygens_on_Hf": 0.63}}, "Si_O_Si_bridges": 44, "oxygens_on_one_Si": 8, "O_O_bonds": 0}, "structure_from_the_learned_potentials": {"cell_angstrom": [10.5, 10.5, 29.0], "elements": "O Si O O O O O O O O O O O Si Si Si O O Si Si O O O O Si Si O Si Si O Si O Si O O O O Si O Si Si O O O Si O O O O O Si O O O O O O O Si O Si O Si O O Si Si Si Si O O O Hf O O Hf Hf O O O O O O O O O O O O Hf O O O Hf O Hf O O O O O O Hf O Hf O O Hf Hf Hf O O Hf O O O Hf Hf O O O O Hf O Hf Hf O Hf O Hf O Hf O O Hf Hf O O O Hf O O O Hf O O Zr Zr O O O Zr O O O O Zr Zr Zr O O Zr Zr O O O O O", "tags": "011001110001000011001101111100011001001110000010100101100001111000110011111211222221112122211112112122211122112122221122112121221122211222111212111111111111111111111111", "positions_angstrom": [[9.02, 7.674, 5.947], [7.704, 7.897, 12.045], [2.905, 7.593, 10.78], [6.569, 7.898, 8.557], [5.704, 0.952, 7.599], [2.589, 10.142, 15.222], [6.932, 6.489, 12.29], [2.544, 1.945, 9.373], [7.184, 9.766, 6.01], [5.627, 4.313, 5.381], [6.888, 3.154, 7.266], [1.332, 3.572, 11.158], [9.786, 10.264, 5.907], [10.114, 6.482, 6.285], [3.222, 9.884, 6.228], [6.782, 3.162, 5.638], [8.863, 7.953, 13.146], [7.493, 2.699, 16.536], [4.653, 4.762, 6.647], [9.652, 3.538, 5.922], [5.567, 6.017, 10.187], [0.884, 6.138, 10.41], [3.261, 10.345, 7.78], [5.843, 2.622, 9.631], [5.8, 5.492, 11.702], [2.333, 6.404, 9.75], [1.947, 9.89, 10.049], [0.401, 5.523, 13.932], [9.175, 4.836, 8.544], [6.327, 1.685, 5.147], [5.993, 0.391, 6.075], [6.812, 10.111, 9.922], [2.836, 9.193, 11.219], [0.166, 2.249, 5.78], [3.303, 5.57, 6.222], [10.204, 5.22, 12.5], [5.41, 5.811, 7.613], [2.508, 6.942, 6.64], [4.37, 9.738, 11.134], [5.493, 2.664, 11.201], [7.662, 8.888, 9.239], [2.224, 7.022, 8.232], [3.272, 8.268, 6.147], [9.987, 6.098, 7.877], [8.67, 9.215, 6.438], [1.891, 0.118, 5.606], [8.297, 8.09, 10.529], [4.352, 3.371, 7.484], [5.937, 1.23, 11.836], [10.084, 5.055, 5.475], [0.534, 0.724, 6.31], [9.624, 4.32, 10.005], [1.067, 7.062, 5.928], [1.355, 6.854, 14.165], [6.297, 3.939, 11.796], [8.748, 9.251, 8.059], [8.274, 3.358, 5.066], [9.363, 3.619, 7.505], [5.638, 2.512, 8.072], [3.901, 2.935, 11.323], [5.918, 10.186, 11.298], [4.363, 5.554, 12.428], [0.259, 4.788, 11.041], [4.597, 10.316, 5.507], [0.81, 0.624, 7.939], [6.348, 6.304, 8.813], [2.688, 3.305, 10.297], [1.561, 10.479, 13.984], [2.168, 0.381, 8.829], [7.698, 5.417, 8.808], [6.633, 9.128, 12.328], [2.967, 4.848, 9.66], [0.29, 7.503, 18.557], [9.339, 6.022, 17.962], [3.796, 6.041, 20.119], [2.019, 0.709, 23.501], [1.996, 10.187, 19.758], [1.982, 8.848, 18.18], [3.768, 7.108, 23.933], [3.768, 9.915, 23.874], [7.267, 9.917, 23.881], [7.27, 1.858, 23.932], [3.769, 4.666, 23.879], [7.264, 8.82, 20.337], [7.209, 3.571, 20.237], [5.748, 8.66, 18.252], [9.009, 4.712, 21.925], [3.366, 4.761, 15.779], [9.018, 7.434, 22.118], [9.018, 0.712, 23.504], [5.517, 9.96, 21.92], [0.29, 8.784, 20.208], [3.884, 8.024, 16.633], [5.628, 10.041, 19.761], [0.268, 6.085, 20.088], [2.019, 5.96, 23.506], [5.561, 3.254, 14.903], [0.257, 9.575, 14.51], [9.008, 9.961, 21.92], [5.409, 3.587, 18.172], [7.266, 4.668, 23.887], [5.518, 4.712, 21.924], [5.52, 0.71, 23.505], [0.271, 0.781, 20.085], [5.488, 4.917, 19.78], [3.693, 2.094, 16.418], [3.768, 1.856, 23.931], [0.269, 3.296, 22.406], [0.283, 2.23, 18.625], [2.044, 4.933, 19.798], [2.016, 4.708, 21.923], [9.03, 3.577, 18.43], [3.77, 8.546, 22.403], [2.019, 2.181, 22.114], [5.519, 7.433, 22.12], [2.016, 9.956, 21.918], [5.338, 8.336, 15.311], [9.058, 5.011, 19.864], [0.266, 9.916, 23.871], [0.27, 7.108, 23.931], [3.791, 8.775, 20.212], [3.839, 0.733, 19.876], [0.269, 8.545, 22.402], [5.648, 1.042, 17.984], [7.269, 3.301, 22.408], [8.976, 10.073, 19.799], [7.27, 7.11, 23.934], [3.769, 3.297, 22.405], [0.29, 3.54, 20.24], [3.763, 7.495, 18.633], [0.27, 1.857, 23.93], [9.017, 5.962, 23.509], [5.521, 2.184, 22.12], [9.054, 1.049, 18.299], [7.309, 7.28, 18.021], [5.52, 5.961, 23.51], [9.019, 2.185, 22.118], [0.268, 4.666, 23.877], [5.274, 6.169, 18.058], [3.694, 2.226, 18.532], [7.297, 6.075, 19.698], [2.019, 7.43, 22.116], [3.802, 3.512, 20.229], [7.268, 8.55, 22.406], [1.506, 1.592, 14.099], [7.492, 8.099, 15.893], [2.074, 8.376, 15.759], [5.642, 1.556, 15.908], [9.671, 5.67, 15.007], [7.279, 5.515, 16.692], [1.566, 4.398, 14.096], [5.411, 4.71, 16.254], [2.074, 3.556, 18.298], [2.055, 6.353, 18.285], [0.25, 7.789, 16.474], [1.931, 1.084, 18.222], [9.337, 8.068, 15.042], [1.991, 2.982, 15.538], [7.339, 2.233, 18.614], [5.353, 6.275, 14.948], [7.234, 0.782, 20.03], [3.418, 5.937, 14.078], [8.905, 4.359, 16.54], [8.92, 8.568, 18.38], [5.665, 10.292, 15.061], [0.203, 3.098, 16.449], [3.652, 7.952, 14.188], [2.114, 9.768, 12.584]]}, "structure_after_r2SCAN": {"cell_angstrom": [10.5, 10.5, 29.0], "elements": "O Si O O O O O O O O O O O Si Si Si O O Si Si O O O O Si Si O Si Si O Si O Si O O O O Si O Si Si O O O Si O O O O O Si O O O O O O O Si O Si O Si O O Si Si Si Si O O O Hf O O Hf Hf O O O O O O O O O O O O Hf O O O Hf O Hf O O O O O O Hf O Hf O O Hf Hf Hf O O Hf O O O Hf Hf O O O O Hf O Hf Hf O Hf O Hf O Hf O O Hf Hf O O O Hf O O O Hf O O Zr Zr O O O Zr O O O O Zr Zr Zr O O Zr Zr O O O O O", "tags": "011001110001000011001101111100011001001110000010100101100001111000110011111211222221112122211112112122211122112122221122112121221122211222111212111111111111111111111111", "positions_angstrom": [[9.02, 7.674, 5.947], [7.769, 7.87, 12.037], [3.034, 7.533, 10.687], [6.569, 7.898, 8.557], [5.704, 0.952, 7.599], [2.851, 9.718, 15.263], [6.945, 6.485, 12.294], [2.621, 1.92, 9.319], [7.184, 9.766, 6.01], [5.627, 4.313, 5.381], [6.888, 3.154, 7.266], [1.384, 3.481, 11.047], [9.786, 10.264, 5.907], [10.114, 6.482, 6.285], [3.222, 9.884, 6.228], [6.782, 3.162, 5.638], [8.936, 7.834, 13.139], [7.76, 1.948, 16.41], [4.653, 4.762, 6.647], [9.652, 3.538, 5.922], [5.585, 5.997, 10.186], [0.972, 6.083, 10.416], [3.261, 10.345, 7.78], [5.876, 2.61, 9.623], [5.85, 5.46, 11.686], [2.403, 6.357, 9.718], [2.021, 9.895, 10.077], [0.66, 5.092, 13.941], [9.175, 4.836, 8.544], [6.327, 1.685, 5.147], [5.993, 0.391, 6.075], [6.892, 10.123, 9.894], [2.962, 9.103, 11.155], [0.166, 2.249, 5.78], [3.303, 5.57, 6.222], [10.401, 5.017, 12.516], [5.41, 5.811, 7.613], [2.508, 6.942, 6.64], [4.477, 9.689, 11.07], [5.548, 2.638, 11.198], [7.689, 8.863, 9.238], [2.224, 7.022, 8.232], [3.272, 8.268, 6.147], [9.987, 6.098, 7.877], [8.67, 9.215, 6.438], [1.891, 0.118, 5.606], [8.332, 8.029, 10.503], [4.352, 3.371, 7.484], [5.988, 1.203, 11.826], [10.084, 5.055, 5.475], [0.534, 0.724, 6.31], [9.641, 4.331, 10.003], [1.067, 7.062, 5.928], [1.586, 6.439, 14.189], [6.372, 3.911, 11.776], [8.748, 9.251, 8.059], [8.274, 3.358, 5.066], [9.363, 3.619, 7.505], [5.638, 2.512, 8.072], [3.951, 2.896, 11.306], [6.008, 10.165, 11.268], [4.407, 5.443, 12.4], [0.343, 4.716, 10.993], [4.597, 10.316, 5.507], [0.81, 0.624, 7.939], [6.348, 6.304, 8.813], [2.77, 3.266, 10.243], [1.799, 10.079, 14.045], [2.168, 0.381, 8.829], [7.698, 5.417, 8.808], [6.765, 9.14, 12.285], [3.039, 4.806, 9.61], [0.572, 6.711, 18.444], [9.655, 5.25, 17.872], [4.039, 5.164, 19.987], [2.304, -0.183, 23.333], [2.281, 9.407, 19.632], [2.264, 8.099, 18.07], [4.053, 6.216, 23.765], [4.053, 9.023, 23.706], [7.552, 9.025, 23.713], [7.555, 0.966, 23.764], [4.054, 3.773, 23.711], [7.422, 7.875, 20.04], [7.467, 2.698, 20.095], [5.978, 8.009, 17.803], [9.294, 3.82, 21.757], [3.687, 4.186, 15.746], [9.303, 6.541, 21.949], [9.303, -0.181, 23.336], [5.802, 9.068, 21.752], [0.601, 7.966, 20.089], [3.954, 7.024, 16.538], [5.879, 9.232, 19.533], [0.553, 5.253, 20.002], [2.304, 5.068, 23.338], [5.884, 2.677, 14.746], [0.544, 9.111, 14.58], [9.293, 9.069, 21.751], [5.698, 2.875, 18.014], [7.552, 3.776, 23.719], [5.803, 3.82, 21.756], [5.805, -0.182, 23.337], [0.534, -0.032, 19.911], [5.793, 4.11, 19.648], [4.013, 1.492, 16.274], [4.054, 0.964, 23.763], [0.555, 2.404, 22.237], [0.55, 1.44, 18.416], [2.306, 4.079, 19.646], [2.302, 3.815, 21.755], [9.282, 2.792, 18.298], [4.056, 7.654, 22.234], [2.305, 1.289, 21.946], [5.804, 6.541, 21.952], [2.301, 9.064, 21.75], [5.661, 7.732, 15.571], [9.361, 4.192, 19.734], [0.552, 9.023, 23.703], [0.555, 6.216, 23.763], [4.121, 7.934, 20.048], [4.134, -0.099, 19.717], [0.554, 7.653, 22.233], [5.894, 0.322, 17.845], [7.554, 2.409, 22.24], [9.283, 9.306, 19.645], [7.555, 6.217, 23.766], [4.055, 2.405, 22.237], [0.611, 2.681, 20.057], [3.963, 6.622, 18.519], [0.556, 0.964, 23.762], [9.303, 5.07, 23.34], [5.806, 1.291, 21.951], [9.341, 0.258, 18.123], [7.598, 6.579, 18.033], [5.805, 5.069, 23.341], [9.304, 1.293, 21.949], [0.553, 3.774, 23.708], [5.62, 5.5, 18.06], [4.009, 1.433, 18.37], [7.618, 5.216, 19.609], [2.304, 6.538, 21.948], [4.065, 2.647, 20.069], [7.554, 7.658, 22.237], [1.743, 1.183, 14.151], [7.83, 7.417, 15.937], [2.296, 7.944, 15.764], [5.94, 0.949, 15.74], [9.908, 5.163, 14.996], [7.563, 4.808, 16.65], [1.789, 3.964, 14.124], [5.71, 4.08, 16.118], [2.388, 2.799, 18.038], [2.274, 5.538, 18.19], [0.48, 7.225, 16.434], [2.229, 0.322, 18.107], [9.586, 7.542, 14.986], [2.307, 2.539, 15.57], [7.624, 1.434, 18.447], [5.663, 5.745, 14.929], [7.515, -0.086, 19.85], [3.67, 5.613, 14.173], [9.197, 3.696, 16.427], [9.241, 7.813, 18.304], [6.004, 9.619, 15.07], [0.438, 2.466, 16.38], [3.972, 7.585, 14.275], [2.304, 9.465, 12.603]]}, "run_times": ["melt and quench of 2 cells with the learned potential PET-MAD, 64 runs (168 atoms): 2,068 to 5,684 s each on 4 vCPUs (AMD EPYC, Intel Xeon).", "r²SCAN relaxation, 127 runs (168 atoms): 86 to 1,013 s each on 16 vCPUs (AMD EPYC, Intel Xeon).", "HSE06 single point, 4 runs (168 atoms): 453 to 601 s each on 16 vCPUs (AMD EPYC)."]}